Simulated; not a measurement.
{"formula": "Ca3Pd3Pt", "space_group": "Cmcm", "property": "Bader charges", "method": {"name": "r²SCAN, with Bader's analysis of the density", "program": "our DFT code", "known_error": "In our tests on over 100 crystals, our DFT code's and VASP's mean charges of an element differed by 0.01 e in the median, and by about 0.3 e at most, in perchlorates, where our DFT code's match a calculation with all the electrons."}, "notes": ["Sites are numbered by element in the order of the structure's list, and are given only where an element's atoms differ by 0.05 e or more.", "A Bader charge is not an oxidation state: in a salt it's usually smaller, and in an alloy it also counts how the atoms share the space.", "Our own script averages the atoms' charges, and gives any maximum of the density on a bond between two like atoms of a non-metal or metalloid to those atoms.", "Electrons between the atoms, as in an electride, count as an atom's unless the density has a maximum there.", "The values leave out spin–orbit coupling."], "values": {"mean_charges_e": {"Ca": 1.37, "Pd": -1.01, "Pt": -1.09}, "charges_of_unlike_sites_e": {"Pd1": -1.36, "Pd2": -0.84}, "mean_basin_volumes_Å3": {"Ca": 14.3, "Pd": 26.9, "Pt": 28.6}}, "structure": {"cell": {"a": 4.436, "b": 10.133, "c": 13.568}, "sites": [["Ca", "4c", 0, 0.0048, 0.25], ["Ca", "8f", 0, 0.2882, 0.098], ["Pd", "4c", 0, 0.7207, 0.25], ["Pd", "8f", 0, 0.4238, 0.5897], ["Pt", "4a", 0, 0, 0]], "relaxed_in": "r²SCAN", "starting_structure": "a calculated one from the Alexandria database"}, "ground_state": {"method": "r²SCAN", "program": "our DFT code", "energy_above_hull_meV_per_atom": 72, "magnetic_order": "none"}, "run_times": {"this_property": ["Our DFT code, r²SCAN single point with Bader charges (14 atoms, 288 k-points): 22 s on 16 vCPUs (Intel Xeon)."]}}